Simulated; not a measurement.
{"material": "amorphous SiO₂/largely crystalline HfO₂ with an oxide layer of 50% W and 50% Zr", "family": "dipole layers between amorphous silica and largely crystalline hafnia", "design": {"dopant": "W", "codopant": "Zr", "share": 50}, "added_cations_1e14_per_cm2": {"W": 3.63, "Zr": 3.63}, "method": "Learned potentials made this structure. NEP89 quenched the two films, and PET-MAD relaxed them, and then, with every mass set to 25 u, melted the middle of the stack at 5000 K, held it at 3200 K for 4.5 ps, cooled it to 1400 K in 9 ps and then to 100 K, and relaxed it. r²SCAN at 500 eV (PAW, Γ point, dipole correction) then relaxed it for up to 12 steps, towards 0.12 eV/Å. Atoms tagged 0 stayed where the potentials put them, and those tagged 2 moved as one body. The undoped stacks' and crystalline oxides' values were calculated beforehand in the DFT code, with the same PAW files. A threshold shift is the vacuum step of a blank, which is the same stack with a layer of HfO₂, less this stack's.", "check_against_measurements": "This method missed its check: for six elements, differences between mean shifts were 0.32 V off, where 0.25 was allowed and predicting no change gives 0.44. That supports a large change's direction, and not its size. The other quantities are unchecked. No measured shift was compared for W. No measured shift was compared for Zr.", "limits": "There is no silicon channel, gate metal or fixed charge, and the layer was put at the interface by hand. The potentials have no explicit long-range electrostatics. PET-MAD's energies favour large dipoles more than r²SCAN's do, so it probably exaggerates differences between layers. The slab's free faces can set its gap. The melt's height is fixed by an assumed volume for each oxide, which the added thickness mostly repeats.", "note": "This is one small glass. Its step scatters from glass to glass by 0.6 to 1.2 V, depending on the layer, so only the mean of many is a prediction. A state's shares are as the DFT code divides it among the atoms, and another division would give other shares.", "zero_of_the_shifts": "The blank only adds HfO₂ to HfO₂, which should shift nothing, yet its vacuum step lies 0.26 ± 0.05 V from that of the stack with no layer, for an unknown cause. So the zero of these shifts is unsure by about that much, and those from the blank were mostly more negative than the measured ones. This layer's mean shift is negative from the blank and positive from the stack with no layer, so the calculation doesn't show which way it moves a threshold.", "threshold_shift_of_all_cells_V": {"mean": -0.053, "standard_error": 0.065, "cells": 128, "mean_from_the_stack_with_no_layer": 0.211}, "r2SCAN": {"vacuum_step_hafnia_less_silica_eV": -1.518, "slab_gap_eV": 3.123, "highest_filled_state_shares": {"Si": 0.03, "O": 0.96, "Hf": 0.01, "Zr": 0.0, "W": 0.0}, "lowest_empty_state_shares": {"Si": 0.01, "O": 0.39, "Hf": 0.07, "Zr": 0.01, "W": 0.53}, "threshold_shift_V": -0.022, "largest_force_left_eV_per_angstrom": 0.11, "dopants": {"W": {"effective_coordination_number": 4.26, "oxygen_bond_angstrom": 1.81, "share_of_its_oxygens_on_Si": 0.11, "share_of_its_oxygens_on_Hf": 0.44}, "Zr": {"effective_coordination_number": 4.94, "oxygen_bond_angstrom": 2.058, "share_of_its_oxygens_on_Si": 0.38, "share_of_its_oxygens_on_Hf": 0.48}}, "Si_O_Si_bridges": 41, "oxygens_on_one_Si": 15, "O_O_bonds": 0}, "structure_from_the_learned_potentials": {"cell_angstrom": [10.5, 10.5, 31.0], "elements": "Si O Si O O O O Si Si Si O Si Si O O O O O Si O O O Si Si O O Si O O Si Si O Si O O O O O Si O O Si O O O O O Si Si O O O O Si Si O O O O O O Si Si O O O O Si O Si O O O Hf Hf O Hf Hf O Hf Hf O O O O O O O O O Hf Hf Hf O O O O O O O Hf Hf Hf Hf O O O O Hf O O O Hf O O Hf O O O O O Hf O O O O O Hf O O O O Hf O Hf Hf Hf Hf O O O O O Hf Zr O O O W O W O W O Zr O O O O O O O Zr O W O O O O O O Zr", "tags": "1111100100001101100111010101011000010011100001010010110000011100101110112221112112112111112221111212111212121111121222121121221211121111121112211111111111111111111111111111", "positions_angstrom": [[6.067, 6.15, 9.92], [10.101, 9.547, 12.883], [0.804, 3.889, 10.938], [3.376, 1.198, 12.882], [7.176, 0.219, 10.18], [4.228, 0.771, 6.422], [3.615, 0.023, 8.777], [0.567, 6.795, 10.406], [8.544, 1.323, 6.538], [1.654, 8.799, 7.043], [7.317, 7.693, 6.52], [6.32, 3.353, 6.574], [7.662, 2.75, 14.686], [7.491, 2.973, 10.506], [10.498, 6.438, 8.964], [4.015, 7.3, 13.116], [9.851, 3.316, 11.304], [3.289, 8.769, 6.873], [4.272, 9.977, 7.392], [1.733, 2.378, 16.461], [0.746, 1.154, 12.585], [6.339, 6.657, 11.421], [1.027, 1.058, 6.254], [6.091, 3.026, 9.65], [3.034, 5.487, 8.439], [5.142, 1.819, 10.22], [7.544, 6.204, 7.162], [10.002, 7.739, 11.114], [8.376, 9.32, 8.403], [3.042, 1.299, 16.859], [8.402, 2.793, 11.849], [3.107, 3.1, 7.548], [0.102, 6.146, 7.384], [7.594, 2.522, 5.99], [7.888, 10.376, 6.122], [8.68, 1.263, 12.321], [9.104, 5.886, 6.855], [1.35, 9.315, 8.584], [2.155, 1.574, 11.937], [9.804, 0.132, 10.353], [2.114, 7.319, 10.225], [2.081, 4.222, 8.084], [1.308, 1.248, 7.859], [0.946, 4.78, 7.076], [2.177, 1.953, 5.476], [2.005, 3.206, 11.813], [8.712, 1.345, 8.183], [5.945, 0.69, 11.121], [7.343, 9.203, 7.123], [6.665, 4.953, 6.582], [9.988, 6.995, 13.661], [1.139, 9.95, 5.995], [5.331, 9.832, 11.873], [3.328, 6.332, 9.791], [8.544, 0.18, 9.307], [5.803, 9.532, 7.514], [6.145, 2.661, 8.053], [0.892, 7.412, 6.734], [7.179, 6.339, 8.741], [7.875, 3.487, 13.225], [1.265, 3.708, 9.395], [9.972, 0.376, 11.992], [2.012, 0.276, 8.971], [4.918, 3.121, 5.738], [0.723, 5.455, 11.29], [10.025, 1.533, 5.894], [2.017, 0.892, 10.453], [9.486, 8.081, 12.62], [5.624, 4.565, 9.821], [3.613, 2.255, 6.248], [4.735, 7.038, 9.502], [3.514, 5.378, 11.163], [2.021, 9.652, 23.676], [9.027, 7.98, 24.806], [0.288, 5.544, 23.198], [0.281, 6.448, 21.258], [9.034, 2.672, 22.623], [2.423, 4.11, 17.271], [9.037, 4.554, 23.703], [2.307, 8.79, 17.679], [5.534, 8.104, 21.202], [7.278, 6.735, 24.934], [3.743, 6.218, 21.224], [7.278, 3.634, 22.172], [5.525, 1.588, 24.38], [9.054, 2.923, 17.538], [7.336, 8.994, 21.465], [1.834, 0.092, 16.867], [3.653, 8.88, 21.469], [4.221, 5.496, 16.856], [3.768, 0.252, 24.213], [7.269, 0.252, 24.224], [5.525, 7.988, 24.799], [5.412, 1.93, 20.545], [3.776, 3.618, 22.188], [9.473, 10.102, 16.609], [6.116, 6.772, 14.726], [3.78, 9.174, 25.516], [9.381, 7.295, 16.373], [9.028, 1.584, 24.396], [0.33, 0.32, 20.415], [5.131, 2.596, 18.637], [3.631, 0.293, 20.479], [3.788, 5.547, 23.196], [1.001, 5.046, 16.314], [2.027, 1.588, 24.378], [7.357, 6.337, 21.267], [2.016, 7.081, 22.999], [7.32, 5.838, 19.301], [3.866, 1.056, 22.398], [2.547, 7.082, 19.041], [8.818, 4.546, 19.667], [2.035, 2.641, 22.575], [5.538, 4.561, 23.693], [5.471, 9.877, 20.09], [0.267, 0.25, 24.223], [5.518, 7.08, 22.994], [3.777, 6.733, 24.937], [8.95, 9.959, 19.823], [0.273, 9.17, 25.524], [4.306, 8.963, 17.477], [7.191, 0.352, 20.345], [7.267, 9.173, 25.524], [9.121, 2.038, 20.528], [2.037, 4.558, 23.695], [0.278, 6.729, 24.943], [0.288, 3.627, 22.145], [7.293, 5.544, 23.196], [0.1, 1.045, 22.381], [7.288, 1.08, 22.306], [3.617, 1.08, 18.478], [5.527, 9.653, 23.664], [5.077, 0.722, 13.87], [0.31, 8.989, 21.402], [4.097, 5.81, 19.304], [9.098, 7.952, 21.095], [5.524, 2.656, 22.578], [2.024, 7.984, 24.805], [5.883, 4.437, 19.095], [0.281, 8.588, 18.331], [2.051, 9.685, 19.729], [9.03, 7.077, 22.998], [9.021, 9.648, 23.678], [1.929, 7.752, 20.981], [5.739, 10.026, 16.762], [6.928, 4.058, 15.523], [4.111, 0.637, 15.788], [7.91, 8.338, 12.732], [9.129, 8.557, 17.572], [9.111, 2.201, 15.178], [5.856, 5.493, 15.886], [0.132, 1.347, 18.624], [3.478, 5.639, 13.0], [4.554, 4.75, 14.092], [6.023, 8.136, 12.868], [1.849, 7.871, 16.004], [8.672, 7.381, 19.147], [6.437, 1.083, 18.196], [1.916, 5.672, 13.791], [4.021, 2.822, 16.874], [1.982, 1.588, 20.786], [7.301, 8.95, 17.484], [10.337, 1.396, 16.567], [5.771, 9.472, 14.624], [9.823, 3.154, 19.1], [6.198, 1.546, 12.458], [6.514, 1.649, 14.997], [3.379, 3.99, 19.086], [6.866, 6.085, 17.21], [5.65, 7.106, 19.463], [0.883, 3.929, 18.78], [0.615, 6.614, 15.252]]}, "structure_after_r2SCAN": {"cell_angstrom": [10.5, 10.5, 31.0], "elements": "Si O Si O O O O Si Si Si O Si Si O O O O O Si O O O Si Si O O Si O O Si Si O Si O O O O O Si O O Si O O O O O Si Si O O O O Si Si O O O O O O Si Si O O O O Si O Si O O O Hf Hf O Hf Hf O Hf Hf O O O O O O O O O Hf Hf Hf O O O O O O O Hf Hf Hf Hf O O O O Hf O O O Hf O O Hf O O O O O Hf O O O O O Hf O O O O Hf O Hf Hf Hf Hf O O O O O Hf Zr O O O W O W O W O Zr O O O O O O O Zr O W O O O O O O Zr", "tags": "1111100100001101100111010101011000010011100001010010110000011100101110112221112112112111112221111212111212121111121222121121221211121111121112211111111111111111111111111111", "positions_angstrom": [[6.048, 6.159, 9.888], [10.071, 9.599, 12.897], [0.778, 3.954, 10.92], [3.343, 1.245, 12.812], [7.155, 0.251, 10.137], [4.228, 0.771, 6.422], [3.615, 0.023, 8.777], [0.598, 6.855, 10.372], [8.544, 1.323, 6.538], [1.654, 8.799, 7.043], [7.317, 7.693, 6.52], [6.32, 3.353, 6.574], [7.624, 2.778, 14.575], [7.475, 3.019, 10.44], [10.498, 6.438, 8.964], [3.99, 7.374, 13.042], [9.819, 3.389, 11.271], [3.289, 8.769, 6.873], [4.272, 9.977, 7.392], [1.792, 2.608, 16.207], [0.715, 1.208, 12.584], [6.304, 6.646, 11.392], [1.027, 1.058, 6.254], [6.059, 3.061, 9.622], [3.034, 5.487, 8.439], [5.094, 1.86, 10.164], [7.544, 6.204, 7.162], [10.076, 7.872, 11.031], [8.376, 9.32, 8.403], [3.088, 1.523, 16.618], [8.369, 2.851, 11.786], [3.107, 3.1, 7.548], [0.102, 6.146, 7.384], [7.594, 2.522, 5.99], [7.888, 10.376, 6.122], [8.654, 1.329, 12.285], [9.104, 5.886, 6.855], [1.35, 9.315, 8.584], [2.108, 1.627, 11.9], [9.787, 0.152, 10.364], [2.144, 7.363, 10.186], [2.081, 4.222, 8.084], [1.308, 1.248, 7.859], [0.946, 4.78, 7.076], [2.177, 1.953, 5.476], [1.963, 3.257, 11.802], [8.712, 1.345, 8.183], [5.909, 0.73, 11.036], [7.343, 9.203, 7.123], [6.665, 4.953, 6.582], [9.887, 6.998, 13.498], [1.139, 9.95, 5.995], [5.272, 9.891, 11.79], [3.338, 6.362, 9.753], [8.544, 0.18, 9.307], [5.803, 9.532, 7.514], [6.145, 2.661, 8.053], [0.892, 7.412, 6.734], [7.179, 6.339, 8.741], [7.788, 3.561, 13.131], [1.253, 3.729, 9.39], [9.942, 0.426, 11.994], [2.012, 0.276, 8.971], [4.918, 3.121, 5.738], [0.723, 5.522, 11.274], [10.025, 1.533, 5.894], [1.979, 0.913, 10.44], [9.461, 8.156, 12.504], [5.578, 4.59, 9.781], [3.613, 2.255, 6.248], [4.74, 7.072, 9.457], [3.504, 5.395, 11.111], [2.02, 9.886, 23.372], [9.026, 8.215, 24.502], [0.287, 5.778, 22.894], [0.296, 6.682, 20.958], [9.026, 2.904, 22.322], [2.459, 4.318, 17.058], [9.036, 4.789, 23.4], [2.332, 8.98, 17.376], [5.547, 8.344, 20.904], [7.277, 6.97, 24.63], [3.765, 6.455, 20.926], [7.275, 3.873, 21.874], [5.525, 1.823, 24.077], [9.22, 3.251, 17.208], [7.352, 9.233, 21.167], [1.866, 0.318, 16.617], [3.656, 9.107, 21.186], [4.259, 5.708, 16.622], [3.768, 0.487, 23.909], [7.269, 0.487, 23.921], [5.524, 8.223, 24.496], [5.422, 2.167, 20.275], [3.774, 3.858, 21.89], [9.533, 10.3, 16.376], [6.222, 6.782, 14.449], [3.779, 9.409, 25.212], [9.378, 7.527, 16.145], [9.027, 1.819, 24.093], [0.353, 0.539, 20.125], [5.185, 2.835, 18.377], [3.644, 0.515, 20.197], [3.787, 5.782, 22.893], [0.988, 5.297, 16.243], [2.026, 1.823, 24.075], [7.357, 6.569, 20.98], [2.015, 7.316, 22.696], [7.359, 6.063, 19.032], [3.86, 1.303, 22.104], [2.589, 7.299, 18.736], [8.845, 4.764, 19.41], [2.037, 2.874, 22.274], [5.537, 4.795, 23.39], [5.481, 10.114, 19.819], [0.266, 0.485, 23.92], [5.517, 7.315, 22.69], [3.777, 6.968, 24.633], [8.98, 10.166, 19.513], [0.272, 9.405, 25.221], [4.32, 9.192, 17.251], [7.214, 0.589, 20.036], [7.266, 9.408, 25.221], [9.109, 2.255, 20.222], [2.036, 4.793, 23.391], [0.277, 6.964, 24.639], [0.284, 3.857, 21.841], [7.292, 5.779, 22.892], [0.097, 1.274, 22.081], [7.294, 1.319, 22.009], [3.652, 1.323, 18.228], [5.526, 9.888, 23.36], [5.057, 0.742, 13.716], [0.335, 9.223, 21.118], [4.143, 6.046, 19.021], [9.115, 8.198, 20.816], [5.522, 2.893, 22.289], [2.023, 8.218, 24.501], [5.935, 4.661, 18.82], [0.33, 8.758, 18.108], [2.076, 9.912, 19.432], [9.03, 7.312, 22.694], [9.02, 9.882, 23.375], [1.938, 7.975, 20.667], [5.805, 10.219, 16.569], [6.878, 4.046, 15.455], [4.142, 0.806, 15.586], [7.891, 8.466, 12.491], [9.175, 8.789, 17.354], [9.118, 2.291, 14.965], [5.896, 5.578, 15.677], [0.142, 1.574, 18.348], [3.483, 5.707, 12.93], [4.586, 4.797, 13.983], [6.027, 8.184, 12.763], [1.858, 8.081, 15.697], [8.708, 7.584, 18.896], [6.518, 1.311, 18.005], [1.922, 5.725, 13.727], [4.081, 3.034, 16.611], [1.983, 1.807, 20.495], [7.336, 9.165, 17.314], [10.423, 1.587, 16.308], [5.763, 9.504, 14.497], [9.871, 3.396, 18.833], [6.179, 1.613, 12.355], [6.554, 1.604, 14.899], [3.453, 4.208, 18.83], [6.934, 6.249, 16.936], [5.686, 7.337, 19.166], [0.969, 4.12, 18.632], [0.591, 6.775, 15.074]]}, "run_times": ["melt and quench of 2 cells with the learned potential PET-MAD, 64 runs (172 atoms): 2,809 to 6,011 s each on 4 vCPUs (AMD EPYC, Intel Xeon).", "r²SCAN relaxation, 128 runs (172 atoms): 131 to 934 s each on 16 vCPUs (AMD EPYC, Intel Xeon).", "HSE06 single point, 4 runs (172 atoms): 763 to 1,164 s each on 16 vCPUs (Intel Xeon)."]}